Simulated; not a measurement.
{"formula": "Al5C3N", "space_group": "P6_3mc", "property": "barrier to an ion's migration", "of": {"ion": "N", "charge": -3, "mechanism": "interstitial", "path": "the easiest"}, "method": {"name": "r²SCAN in a supercell, on paths from nudged elastic bands in the learned potential PET-MAD", "program": "The DFT code, with UPET 0.3.1 and ASE 3.30 for the paths", "known_error": "For insulators' own interstitials we have compared only four barriers with measurements, and plain r²SCAN was 0.2 to 0.4 eV too low for F in three fluorites, and 0.06 for Ag in AgBr."}, "notes": ["The remaining notes are on the crystal's structure and ground state.", "A real form can lie above another if it is made at high pressure or temperature. DFT can also misrank two forms, as r²SCAN puts rutile above anatase, and hcp Co above bcc.", "The gap in r²SCAN is typically 20 to 30% too narrow, by our tests."], "caution": "The crystal's structure or ground state is in some doubt; see the notes after the results.", "values": {"barrier_eV": null}, "structure": {"cell": {"a": 3.289, "c": 21.682}, "sites": [["Al", "2a", 0, 0, 0], ["Al", "2a", 0, 0, 0.1883], ["Al", "2b", "1/3", "2/3", 0.0846], ["Al", "2b", "1/3", "2/3", 0.3028], ["Al", "2b", "1/3", "2/3", 0.8946], ["C", "2a", 0, 0, 0.0985], ["C", "2a", 0, 0, 0.3455], ["C", "2b", "1/3", "2/3", 0.9817], ["N", "2b", "1/3", "2/3", 0.218]], "relaxed_in": "r²SCAN", "starting_structure": "a measured one from the Crystallography Open Database"}, "ground_state": {"method": "r²SCAN", "program": "dft", "energy_above_hull_meV_per_atom": 55, "magnetic_order": "none"}, "notes_on_the_results": {"notes": ["No barrier is given, since with the charge of N as a simple ion, the supercell of one of the interstitial's forms has no gap left, so either that isn't its charge or the supercell is too small.", "The search ran in the learned potential PET-MAD, in a supercell of 126 atoms that repeats every 8.7 Å, with the crystal's lattice held. The interstitial is made by adding N³⁻, against a uniform background charge. A real interstitial may take a lower charge than that.", "As the potential relaxes it in this supercell, without DFT, the interstitial can rest in several forms. Form A is at (0.00, 0.00, 0.30), with 1 C at 1.55 Å and 3 Al at 1.90 Å. Form B, which is 0.06 eV higher, is at (0.15, 0.30, 0.36), with 1 C at 1.47 Å and 3 Al at 1.82 to 1.86 Å. Form C, which is 0.07 eV higher, is at (0.30, 0.15, 0.33), with 1 C at 1.47 Å and 3 Al at 1.84 Å. Form D, which is 0.27 eV higher, is at (0.00, 0.00, 0.39), with 1 C at 1.54 Å and 3 Al at 1.92 Å. Form E, which is 1.46 eV higher, is at (0.16, 0.58, 0.01), with 1 C at 1.30 Å and 3 Al at 1.88 to 1.92 Å. Form F, which is 1.47 eV higher, is at (0.20, 0.10, 0.13), with 1 C at 1.30 Å and 3 Al at 1.84 to 2.04 Å. Form H, which is 1.60 eV higher, is a pair of N atoms 1.56 Å apart that share one N site. Form G is 1.54 eV higher. In r²SCAN, form A is the lowest, and form C is 0.05 eV higher and form B is 0.27 eV higher.", "Energies are counted from the interstitial's lowest form, and the potential's values, in the same supercell, are in brackets. Those values, all of the potential's other figures below and the lengths of the hops come from structures that the potential relaxed and DFT didn't. The interstitial's hop calculated in r²SCAN is one from form E to form E, of 2.94 Å in the ab plane, with its saddle at 3.30 eV (2.16).", "DFT's steps broke off before they had settled the saddle at 3.30 eV, so that energy is only the last step's, and is no result. The potential's own energies, on structures that it relaxed and DFT didn't, give 2.16 eV in this supercell. Taken as they stand, DFT's give a path in the ab plane at 3.30 eV. That figure comes from a run that broke down, so it is no result.", "In the supercell the potential has 2.16 eV for the saddle that limits its own easiest path, and on the same structures, with no atom moved, a second potential, PET-OMat, has 2.18 eV.", "The remaining notes are on the crystal's structure and ground state.", "Another structure of this formula, one from the Materials Project in space group P6_3/mmc, lies 9 meV per atom below the crystal."]}, "run_times": {"this_property": ["The learned potential PET-MAD, relaxations and nudged elastic bands for an interstitial's hops, then single points of the smaller cell in PET-OMat (127 atoms, at least 20 paths, minima and saddles relaxed again with 253 atoms): 3.5 h on 16 vCPUs (AMD EPYC).", "The learned potential PET-MAD, finite-difference Hessian to precondition DFT's steps, 4 runs (127 atoms): 3.3 to 4.6 min each on 4 vCPUs (AMD EPYC), summing to 16 min.", "r²SCAN single point, 17 runs (127 atoms, 1 k-point, charged cell): 7 to 20 s each on 16 vCPUs, summing to 3.5 min.", "Together these used 57 vCPU-hours."]}}